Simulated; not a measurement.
{"series": "addition to dangling bonds, as the reaction changes (crystal: Si; face: (001)-2×1 with rebonded SB steps; cover of the other sites: none; at two neighbouring rebonded atoms at a step's foot (bare Si and bare Si))", "what_changes": "the reaction", "about": "These values are gathered from the members' own records, and the series may have further members that aren't given here. A pair of members is compared in the methods that have both. The methods disagree on it if two put it in opposite orders, each by more than any stated margin, and it's otherwise too close to tell if one is within that margin. Signs are counted likewise. A percentage is null where the mean size is within the margin. Agreement between methods doesn't show that they're right.", "quantities": [{"quantity": "the largest rise on the whole way from the reactants to the products, any desorption included, in eV", "methods_and_checks": ["Plane-wave PAW DFT on slabs in the DFT code, with no zero-point terms. A learned potential proposed the structures, r²SCAN+rVV10 converged them, and any other method is a single point on those. This sort of step missed our check against measurements. Against the measured activation energy of acetylene's sticking on Si(001), with zero-point terms added and the lowest of our mechanisms, r²SCAN+rVV10 was 0.50 eV too low (311% of its size). On the same structures the error was 0.48 eV (302%) in HSE06-D3(BJ), 0.41 eV (255%) in rev-vdW-DF2, 0.01 eV (6%) in RPBE. An apparent activation energy of sticking is only a rough measure of the saddle's energy from the gas. RPBE has no dispersion term, so can put a state that dispersion binds, as it does a large adsorbed molecule, far too high. The methods' agreement is therefore also counted without it."], "members": [{"member": "C₂H₂(g) → C₂H₂*", "note": "Its value was withheld."}, {"member": "C₂H₄(g) → C₂H₄*", "note": "A path with no barrier was found. The rise from the adsorbed complex is unknown."}, {"member": "GeCl₂(g) → GeCl₂*", "note": "No saddle was found. Its own record lists a doubt.", "r²SCAN+rVV10": 0.0}, {"member": "GeH₂(g) → GeH₂*", "note": "No saddle was found. Its own record lists a doubt.", "r²SCAN+rVV10": 0.0}, {"member": "SiCl₂(g) → SiCl₂*", "note": "No saddle was found. Its own record lists a doubt.", "r²SCAN+rVV10": 0.0}, {"member": "SiHCl(g) → SiHCl*", "note": "No saddle was found. Its own record lists a doubt.", "r²SCAN+rVV10": 0.0}, {"member": "SiH₂(g) → SiH₂*", "note": "No saddle was found. Its own record lists a doubt.", "r²SCAN+rVV10": 0.0}]}, {"quantity": "the reaction energy, in eV", "methods_and_checks": ["Plane-wave PAW DFT on slabs in the DFT code, with no zero-point terms. A learned potential proposed the structures, r²SCAN+rVV10 converged them, and any other method is a single point on those. This sort of step missed our check against measurements. Against the measured activation energy of acetylene's sticking on Si(001), with zero-point terms added and the lowest of our mechanisms, r²SCAN+rVV10 was 0.50 eV too low (311% of its size). On the same structures the error was 0.48 eV (302%) in HSE06-D3(BJ), 0.41 eV (255%) in rev-vdW-DF2, 0.01 eV (6%) in RPBE. An apparent activation energy of sticking is only a rough measure of the saddle's energy from the gas. RPBE has no dispersion term, so can put a state that dispersion binds, as it does a large adsorbed molecule, far too high. The methods' agreement is therefore also counted without it."], "members": [{"member": "C₂H₂(g) → C₂H₂*", "note": "Its own record lists a doubt.", "r²SCAN+rVV10": -3.31, "HSE06-D3(BJ)": -3.29, "rev-vdW-DF2": -2.98, "RPBE": -2.55}, {"member": "C₂H₄(g) → C₂H₄*", "note": "Its own record lists a doubt.", "r²SCAN+rVV10": -2.62, "HSE06-D3(BJ)": -2.6, "rev-vdW-DF2": -2.27, "RPBE": -1.79}, {"member": "GeCl₂(g) → GeCl₂*", "note": "Its own record lists a doubt.", "r²SCAN+rVV10": -2.45, "HSE06-D3(BJ)": -2.5, "rev-vdW-DF2": -1.99, "RPBE": -1.39}, {"member": "GeH₂(g) → GeH₂*", "note": "Its own record lists a doubt.", "r²SCAN+rVV10": -3.47, "HSE06-D3(BJ)": -3.43, "rev-vdW-DF2": -3.0, "RPBE": -2.62}, {"member": "SiCl₂(g) → SiCl₂*", "note": "Its own record lists a doubt.", "r²SCAN+rVV10": -3.21, "HSE06-D3(BJ)": -3.26, "rev-vdW-DF2": -2.72, "RPBE": -2.15}, {"member": "SiHCl(g) → SiHCl*", "note": "Its own record lists a doubt.", "r²SCAN+rVV10": -3.65, "HSE06-D3(BJ)": -3.66, "rev-vdW-DF2": -3.17, "RPBE": -2.67}, {"member": "SiH₂(g) → SiH₂*", "note": "Its own record lists a doubt.", "r²SCAN+rVV10": -4.04, "HSE06-D3(BJ)": -4.0, "rev-vdW-DF2": -3.58, "RPBE": -3.26}], "agreement": {"margin": 0.03, "all methods but RPBE": {"on_each_member's_sign": {"agree": 7, "disagree": 0}, "on_each_pair's_order": {"agree": 19, "disagree": 0, "too_close_to_tell": 2}}, "all methods": {"on_each_member's_sign": {"agree": 7, "disagree": 0}, "on_each_pair's_order": {"agree": 19, "disagree": 0, "too_close_to_tell": 2}}, "HSE06-D3(BJ) against r²SCAN+rVV10": {"on_each_member's_sign": {"agree": 7, "disagree": 0}, "on_each_pair's_order": {"agree": 20, "disagree": 0, "too_close_to_tell": 1}, "mean_difference": 0.00143, "mean_absolute_difference_as_percent_of_the_mean_size": 1.0, "mean_absolute_difference_in_changes_between_members_as_percent_of_their_mean_size": 6.8}, "rev-vdW-DF2 against r²SCAN+rVV10": {"on_each_member's_sign": {"agree": 7, "disagree": 0}, "on_each_pair's_order": {"agree": 20, "disagree": 0, "too_close_to_tell": 1}, "mean_difference": 0.434, "mean_absolute_difference_as_percent_of_the_mean_size": 13.4, "mean_absolute_difference_in_changes_between_members_as_percent_of_their_mean_size": 10.6}, "RPBE against r²SCAN+rVV10": {"on_each_member's_sign": {"agree": 7, "disagree": 0}, "on_each_pair's_order": {"agree": 21, "disagree": 0}, "mean_difference": 0.903, "mean_absolute_difference_as_percent_of_the_mean_size": 27.8, "mean_absolute_difference_in_changes_between_members_as_percent_of_their_mean_size": 22.7}}}]}